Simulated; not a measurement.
{"material": "amorphous Hf₆₇Sc₂₈Al₅ oxynitride with 50% N", "nominal_atomic_percent": {"Al": 2.03, "Hf": 27.15, "N": 29.74, "O": 29.74, "Sc": 11.35}, "how_its_cells_were_made": "The learned potential PET-MAD-S 1.6 cooled 6 melts of about 98 atoms (starting temperature 4300 to 4400 K) at 95 to 290 K/ps, with its pressure corrected to DFT's, to 45% of their starting temperature, and then to 300 K in a few ps. VASP, in r²SCAN+rVV10 without spin, then relaxed each glass's atoms and volume at 0 K. Springs kept the hot anions from pairing. So fast a quench leaves more disorder than a real glass has, and the composition may really crystallise or unmix.", "cell": "Number 4 of 6. One cell's values scatter about the glass's.", "atoms_in_the_cell": {"Al": 2, "Hf": 27, "N": 29, "O": 30, "Sc": 11}, "structure": {"method": "A learned potential's quench, last relaxed in r²SCAN+rVV10 by our DFT code.", "cubic_cell_side_angstrom": 10.806, "positions_angstrom": {"Al": [[1.76, 6.91, 6.36], [3.58, 9.86, 5.76]], "Hf": [[6.4, 6.04, 10.32], [4.81, 5.68, 2.03], [6.46, 4.63, 4.85], [4.25, 7.43, 4.46], [8.99, 2.88, 10.08], [2.65, 10.77, 2.62], [9.36, 7.27, 5.31], [1.27, 8.28, 0.79], [3.54, 1.35, 8.03], [9.19, 1.96, 7.15], [6.67, 10.67, 9.47], [1.13, 9.53, 7.92], [9.6, 7.69, 9.21], [9.67, 10.71, 9.96], [10.71, 2.42, 1.9], [4.4, 8.72, 10.48], [8.42, 1.7, 4.35], [9.82, 5.81, 1.6], [3.32, 5.67, 9.36], [9.32, 9.76, 2.41], [7.39, 3.67, 1.87], [7.98, 4.82, 7.6], [1.8, 5.57, 3.44], [9.02, 9.71, 6.9], [5.42, 2.99, 9.77], [3.27, 4.23, 6.39], [1.93, 0.61, 10.59]], "N": [[9.37, 1.09, 2.71], [10.71, 1.63, 10.54], [2.2, 8.74, 6.31], [9.67, 3.68, 8.38], [1.88, 1.71, 1.67], [7.36, 5.58, 1.3], [3.09, 5.99, 5.28], [10.16, 2.43, 5.41], [2.64, 10.59, 8.83], [5.55, 7.45, 0.82], [8.36, 9.42, 8.83], [4.95, 3.46, 5.47], [0.66, 9.5, 2.36], [10.42, 7.99, 7.37], [7.74, 8.33, 6.03], [3.93, 0.8, 6.12], [4.68, 4.69, 0.09], [2.83, 9.78, 0.78], [9.32, 3.79, 1.02], [10.66, 0.25, 7.41], [1.98, 5.63, 7.72], [0.28, 9.2, 9.97], [5.86, 6.46, 3.74], [7.89, 0.48, 6.2], [8.07, 3.65, 3.8], [7.25, 9.51, 3.01], [0.25, 4.29, 2.94], [5.61, 1.39, 8.46], [7.55, 3.22, 6.46]], "O": [[0.66, 6.85, 4.87], [3.2, 4.34, 2.54], [1.88, 4.42, 10.26], [5.6, 10.33, 0.31], [6.7, 2.19, 0.55], [9.84, 9.24, 4.61], [3.45, 9.34, 3.98], [4.24, 3.92, 8.29], [6.47, 5.82, 6.56], [9.0, 6.32, 3.59], [3.48, 2.01, 10.21], [2.32, 3.26, 4.87], [0.87, 6.65, 1.98], [9.09, 7.9, 1.49], [10.34, 6.32, 10.47], [5.53, 9.21, 8.77], [5.6, 3.88, 2.89], [4.99, 6.74, 8.91], [1.98, 2.71, 7.48], [6.45, 1.11, 4.16], [4.41, 1.0, 2.6], [1.57, 0.26, 4.41], [7.78, 6.66, 8.85], [7.13, 4.11, 9.45], [2.78, 7.36, 10.38], [8.31, 1.27, 9.07], [5.09, 8.78, 5.89], [9.35, 5.5, 6.25], [8.39, 10.53, 0.61], [3.33, 6.92, 2.71]], "Sc": [[6.0, 1.75, 6.3], [6.7, 9.81, 4.94], [9.83, 4.35, 4.6], [1.26, 1.7, 5.71], [2.87, 3.39, 0.79], [0.88, 4.1, 8.57], [6.32, 0.37, 2.02], [1.0, 9.1, 4.38], [7.2, 7.49, 2.33], [4.08, 2.7, 3.76], [6.3, 7.74, 7.44]]}}, "density": {"method": "The volume that VASP's r²SCAN+rVV10 gave after the learned potential's quench.", "known_error": "It was 4% from the measured density (root mean square) in 45 oxide glasses and dense films.", "g_per_cm3": 8.23}, "thermal_conductivity": {"method": "Calculated by the harmonic theory of Allen and Feldman, in r²SCAN+rVV10 without spin, by our plane-wave PAW DFT code. That relaxed the cell's atoms again at its volume, to 0.003 eV/Å, and found its force constants by perturbation theory, at 500 eV and Γ. They were interpolated to 4×4×4 wavevectors, with the long-ranged forces of the Born charges. A mode's diffusivity sums its couplings to the others by the heat flux, and we gave that sum's delta function a Gaussian's standard deviation of 1.2 meV, which is four spacings of the lower half of the modes. The modes have Bose–Einstein statistics, and the structure is frozen at every temperature. Anharmonicity, the long free paths of sound waves, any electrons' heat and a film's interfaces are left out.", "known_error": "It usually reads low, and it failed its check on films. For about 55 bulk oxide glasses at room temperature, it gave a median 0.8 of the measured value, and 0.65 to 1.1 for eight in ten. About a quarter of those were measured as diffusivities, which we multiplied by our own heat capacities. For 19 oxide and nitride films the median was 0.8 too, but that range was 0.5 to 1.6, and it predicted the changes between one laboratory's films no better than assuming none. In–Zn and In–Ga–Zn oxides read 0.45 to 0.75, and no oxide of Hf or Zr could be checked. Other temperatures are nearly unchecked, and the cold values can be much lower still, as Si₃N₄'s was at 100 K.", "at_300_k_w_per_m_k": 0.809, "along_x_y_and_z_at_300_k_w_per_m_k": [0.754, 0.872, 0.801], "by_temperature_w_per_m_k": {"100 K": 0.402, "150 K": 0.551, "200 K": 0.665, "250 K": 0.748, "300 K": 0.809, "400 K": 0.885, "500 K": 0.928, "600 K": 0.953}}, "dielectric_response": {"method": "Perturbation theory in r²SCAN+rVV10 by our DFT code, on a shifted 2×2×2 mesh, with the ions' part from the harmonic modes at Γ. One soft mode can dominate that part in a cell.", "known_error": "These weren't themselves checked against measurements. In 356 oxide cells both constants were a median 2% above those of a method in VASP, whose static constant erred by about 25% against measured oxides. That one was 1.6 to 1.8 times too high for five of nine films with much La or Zr, and only 0.4 to 0.6 of the four highest measured constants, those of Nb₂O₅, SrTa₂O₆, LaLuO₃ and a bismuth borate.", "electronic_dielectric_constant": 5.81, "static_dielectric_constant": 29.6, "mean_born_charges_e": {"Al": 2.95, "Hf": 4.76, "N": -3.28, "O": -2.72, "Sc": 3.84}}, "notes_on_the_results": {"remarks": ["3 of the 6 melts showed Bragg peaks at first, and ended amorphous only when cooled again, faster."]}, "run_times": ["r²SCAN+rVV10 relaxation, perturbation theory with a field and Allen–Feldman sums in our DFT code (99 atoms): 1,130 s on 16 vCPUs (AMD EPYC)."]}